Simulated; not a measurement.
{"formula": "Ta3SCl7", "space_group": "Cm", "property": "spin–orbit splittings at the band edges", "method": {"name": "r²SCAN with spin–orbit coupling", "program": "dft", "known_error": "In our tests on 11 semiconductors with no atom heavier than tellurium, r²SCAN's split-off energies were typically 5% under the measured ones (in Carrier and Wei, arXiv:cond-mat/0403409), while its gaps are usually too narrow, and its spin splittings have had only one test against measurement (Sakano et al., arXiv:1205.3005)."}, "notes": ["The bands, and so the gap, were made self-consistent with spin–orbit coupling, with no atom moved.", "Coordinates of k are in the reciprocal axes of the conventional cell."], "caution": "The crystal's structure or ground state is in some doubt; see the notes after the results.", "values": {"r²SCAN_gap_without_the_coupling_eV": 1.1, "r²SCAN_gap_with_the_coupling_eV": 1.09, "valence_top_at": "near k = (0.25, 0.62, −0.21)", "conduction_bottom_at": "near k = (0.96, 0.01, −0.46)", "valence_spin_splitting_meV": 20, "conduction_spin_splitting_meV": 11, "conduction_spin_splitting_coefficient_α_eV_Å": 0.17}, "structure": {"cell": {"a": 11.743, "b": 6.776, "c": 8.354, "beta": 133.58}, "sites": [["Ta", "2a", 0, 0, 0], ["Ta", "4b", 0.2081, 0.2068, 0.0022], ["S", "2a", -0.0026, 0, 0.7117], ["Cl", "2a", 0.4347, 0, 0.264], ["Cl", "2a", 0.531, 0, 0.7839], ["Cl", "2a", 0.9135, 0, 0.2205], ["Cl", "4b", 0.1805, 0.2516, 0.26], ["Cl", "4b", 0.2816, 0.2482, 0.7828]], "relaxed_in": "r²SCAN+rVV10", "starting_structure": "a calculated one from the Alexandria database"}, "ground_state": {"method": "r²SCAN+rVV10", "program": "dft", "energy_above_hull_meV_per_atom": 0, "magnetic_order": "none"}, "notes_on_the_results": {"notes": ["Without the coupling, neither edge is a threefold level that lies clear of the other bands, so no split-off energy is given.", "Spins at the valence edge: the band's two branches lie 20 meV apart. The edge is a valley away from the k-points at which time reversal makes them meet, so it has no linear coefficient. Of such points the band comes nearest to the edge at the zone-boundary point k = (1, 0, −0.5), 15 meV lower, near which its branches part by 2αk, with α of 0.09 eV Å along [2 0 −3], 0.07 along [0 1 0], and next to nothing at right angles to both.", "Spins at the conduction edge: the band's two branches lie 11 meV apart. The edge lies 0.032 Å⁻¹ from the zone-boundary point k = (1, 0, −0.5), where time reversal makes them meet, and 3.1 meV lower than the band there. Near that point they part by 2αk, with a linear coefficient α of 0.17 eV Å roughly along [0 0 1] and next to nothing across it. The spins keep mostly to one axis, along [0 1 0]. Their component along it makes up 99% of their squared length, with each direction of k weighted by its splitting squared. Rashba's pattern makes up 43% of the spins' squared length, with the same weights.", "The remaining notes are on the crystal's structure and ground state.", "At its size, the gap in r²SCAN+rVV10 is typically 20 to 40% too narrow, by our tests, and can be under half the real one."]}, "run_times": {"this_property": ["r²SCAN single point, 2 runs (11 atoms): 10 s (45 k-points) and 32 s (180 k-points) on 4 vCPUs (Intel Xeon).", "r²SCAN single point with band energies, 3 runs (11 atoms, 45 k-points): from 14 s (bands at 30 k-points) to 27 s (bands at 70 k-points) on 4 vCPUs (Intel Xeon), summing to 57 s.", "r²SCAN+SOC single point with band energies (11 atoms, 45 k-points, with a search for the band edges over many further k-points): 55 s on 16 vCPUs (Intel Xeon).", "Together these used 21 vCPU-minutes."]}}